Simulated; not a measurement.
{"formula": "NaY3SiS7", "space_group": "P6_3", "property": "orbital make-up of the electronic states", "method": {"name": "r²SCAN, with Löwdin's projections of the states", "program": "our DFT code", "known_error": "In our tests on 61 crystals, our DFT code and VASP agreed within 0.05 eV on a centre and 1 point on a share nine times in ten, but another choice of orbitals often changes a share by 10 to 60% of itself, and typically moves a centre by 0.1 eV, or by 0.3 for an early metal's d and 0.7 for a metal's p."}, "notes": ["Our DFT code projects the states on free atoms' orbitals, made orthogonal by Löwdin's method, and our own script averages over energy, so counts and shares are approximate.", "A shell's centre is the mean energy of the middle 80% of its filled states, over all its element's atoms, and its marks are the means around their 10% and 90% points. Its count includes its share of the bonds, so a formally empty shell has one too.", "Energies are from the valence-band top, and states are counted down to −17 eV. A shell may have gaps between its marks, so its centre is a mean and needn't be a level. Weight in a distant band can pull a mark far out, and the centre too.", "The shares of the highest filled and the lowest empty state are means over any states that are degenerate with them. Those within 0.3 eV can differ, since a flatter band nearby can outweigh that state.", "The rest of the states lies in shells that aren't named, such as most elements' outer s, or in no orbital, as between the atoms. Most metals' empty p shells aren't projected on, so their neighbours' counts and shares take in part of that weight.", "The d shell of Y is wide enough to take in part of the neighbours' states, so its weight in the filled states can be too high.", "The remaining notes are on the crystal's structure and ground state.", "The gap in r²SCAN is typically 20 to 30% too narrow, by our tests."], "structure": {"cell": {"a": 9.945, "c": 5.742}, "sites": [["Na", "2a", 0, 0, 0], ["Y", "6c", 0.1315, 0.3623, 0.2849], ["Si", "2b", "1/3", "2/3", 0.8727], ["S", "2b", "1/3", "2/3", 0.5055], ["S", "6c", 0.0971, 0.2612, 0.7472], ["S", "6c", 0.1087, 0.5853, 0.0223]], "relaxed_in": "r²SCAN", "starting_structure": "a measured one from the Crystallography Open Database"}, "values": {"filled_shells": {"Y 4d": {"electrons_per_atom": 1.7, "centre_eV": null, "lower_mark_eV": null, "upper_mark_eV": -0.9}, "Si 3p": {"electrons_per_atom": 2.2, "centre_eV": null, "lower_mark_eV": null, "upper_mark_eV": -2.6}, "S 3p": {"electrons_per_atom": 4.8, "centre_eV": -2.1, "lower_mark_eV": -4.4, "upper_mark_eV": -0.5}}, "shares_within_0.3_eV_of_the_valence_band_top_percent": {"S 3p": 92, "Y 4d": 5, "the rest": 3}, "shares_within_0.3_eV_of_the_conduction_band_bottom_percent": {"Y 4d": 81, "S 3p": 6, "Si 3p": 2, "the rest": 11}, "shares_of_the_highest_filled_state_percent": {"S 3p": 94, "Y 4d": 4, "the rest": 2}, "shares_of_the_lowest_empty_state_percent": {"Y 4d": 81, "S 3p": 5, "Si 3p": 3, "the rest": 12}}, "ground_state": {"method": "r²SCAN", "program": "our DFT code", "energy_above_hull_meV_per_atom": 60, "magnetic_order": "none"}, "notes_on_the_results": {"notes": ["Part of Y 4d lies far down, among the s bands, which pull its lower mark down to −11.4 eV, and can pull its centre too, which comes out at −3.22 eV, so neither is given as a value.", "Part of Si 3p lies far down, among the s bands, which pull its lower mark down to −12.6 eV, and can pull its centre too, which comes out at −6.94 eV, so neither is given as a value."]}, "run_times": {"this_property": ["Our DFT code, r²SCAN single point with density of states (24 atoms, 45 k-points, 490-point k-mesh for the density of states): 38 s on 16 vCPUs (AMD EPYC)."]}}